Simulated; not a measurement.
{"material": "A free film of monoclinic (P2₁/c) ZrO2 with (111) faces, 10 layers of cations thick, at its crystal's own lattice, bare", "series": ["A free film of monoclinic (P2₁/c) ZrO2 with (111) faces, at its crystal's own lattice, bare. What changes is the thickness.", "A free film of a compound in the phase monoclinic (P2₁/c) with (111) faces, 10 layers of cations thick, at its crystal's own lattice, bare. What changes is the compound.", "A free film of ZrO2 with faces that come from the fluorite cube's {111}, 10 layers of cations thick, at its crystal's own lattice, bare. What changes is the phase and its face."], "method": "Plane-wave PAW DFT in VASP 6.6.1, with static nuclei and a 600 eV cutoff, on a neutral periodic film of Zr40O80 with 14 Å of vacuum and a dipole correction. It was cut from the crystal's r²SCAN+rVV10 structure (indexed on a cell of 5.130, 5.234 and 5.291 Å at 90.0°, 99.1° and 90.0°), with a face of 7.328 × 7.442 Å at 115.0°. Energies are on a 1×2 k-mesh that is shifted off Γ. Levels are on a 2×2 one with Γ, which can miss a band's edge, and so are HSE06's energies, as differences from r²SCAN+rVV10's. One-shot HSE06 is HSE06's energy and levels on r²SCAN+rVV10's orbitals, without self-consistency. There is no vibrational energy, substrate or electrode. The learned potential PET-MAD, with an electrostatic term of ours, relaxed 277 arrangements of a face on 1 cut between the layers of cations, with the inside held, and then 10 whole films. It also relaxed 3 starts made from the forms that like films take at another thickness or strain, in a smaller cell or in a like compound. With steps from PET-MAD, r²SCAN+rVV10 relaxed 1 structure. No larger cell was searched, and no other phase unless this film or a like one fell into it. Every atom was free, with no symmetry. The other functionals' values are single points on that structure and on its crystal's. By our own marks, a film keeps its phase if at most a twentieth of its middle layers' bonds break, as few are new, and as vectors they lie within 0.42 Å of the crystal's on average. A bond that moves by over 1.2 Å counts as broken.", "known_errors": ["r²SCAN+rVV10's bare surface energies, as means over Wulff shapes, against 17 measured on oxides, nearly all by calorimetry on powders: 28% off on average (our mark is 25%), and 7 are too large in size; the changes between them are 79% off (mark 50%), and 37 of 49 go the right way. This missed our marks. The measurements disagree too: monoclinic ZrO2 has 3.45 J/m² by its heat of solution (Radha et al., 2009), and 1.93 by that of adsorbing water (Drazin and Castro, 2015).", "r²SCAN+rVV10's shifts of the outer atoms, against 18 from diffraction on TiO2, Al2O3, MgO and ZnO: 64% off on average (our mark is 40%), and 12 are too large in size; 16 of 18 have the right sign. This missed our marks.", "The crystals' ionisation energies in HSE06, one-shot or self-consistent, against 9 from photoemission on oxides and GaN: 7% off on average (our mark is 10%), and 3 are too large in size; the changes between them are 71% off (mark 50%), and 24 of 27 go the right way. This missed our marks.", "A search with twice the effort, from another seed, found a lower form, by over 0.02 J/m², in 0 of 40 bare films that keep their phase. The largest gain was 0.00 J/m², or 0% of their mean surface energy.", "The records give the forms so found, but a film with no such start may have missed as much.", "In PBEsol, Quantum ESPRESSO's energies for each area differ from VASP's by 1.1% on average, in 82 of our bare films.", "On average over the 319 of our bare ZrO2 films that had both, one-shot HSE06 differs from self-consistent HSE06 by 0.2% in the energy for each area, +0.05 eV (+0.6%) in the ionisation energy and +0.12 eV (+2.4%) in the gap."], "thickness_at_the_crystal's_density_nm": 2.84, "r²SCAN+rVV10_phase": "Of the 140 bonds that its middle has as cut, it has broken 0, and it has made 0 new. As vectors they lie 0.01 Å from the crystal's. The coordination there is 6.7. So it keeps its phase.", "energies": {"about": "The film's energy over that of its crystal, for the area of its two faces, so it's their mean.", "surface_energy_J_per_m2": {"r²SCAN+rVV10": 1.565, "r²SCAN": 1.338, "PBEsol": 1.282, "LDA": 1.522, "one-shot HSE06": 1.242, "spread_as_percent_of_the_main_value": 21}, "the_compound's_usual_phase": "monoclinic (P2₁/c)", "the_film's_energy_over_that_phase's_crystal_meV_per_cation": {"r²SCAN+rVV10": 241.3, "r²SCAN": 206.3, "PBEsol": 197.7, "LDA": 234.7, "one-shot HSE06": 191.5}}, "r²SCAN+rVV10_stress": {"about": "The film's stress beyond its crystal's, as the mean of its two faces. It's positive where a face would shrink, and x is along the cell's first axis.", "surface_stress_N_per_m": {"xx": 4.51, "yy": 1.88, "xy": -1.37}}, "levels_eV": {"the_top's_vacuum_over_the_bottom's": {"r²SCAN+rVV10": 0.0, "r²SCAN": 0.0, "PBEsol": 0.0, "LDA": 0.0}, "about_the_edges": "Against the vacuum beside each face. The film's own edges are its last filled and first empty levels, wherever in the film they lie. The crystal's edges are those of the bulk, placed by the mean potential at the middle layers' cations, so they leave out surface states and confinement.", "the_film's_own_edges": {"r²SCAN+rVV10": {"top": {"ionisation_energy": 7.12, "electron_affinity": 3.05}, "bottom": {"ionisation_energy": 7.12, "electron_affinity": 3.05}, "gap": 4.07}, "one-shot HSE06": {"top": {"ionisation_energy": 7.87, "electron_affinity": 2.61}, "bottom": {"ionisation_energy": 7.87, "electron_affinity": 2.61}, "gap": 5.26}}, "the_crystal's_edges": {"r²SCAN+rVV10": {"top": {"ionisation_energy": 7.25, "electron_affinity": 3.1}, "bottom": {"ionisation_energy": 7.24, "electron_affinity": 3.1}, "gap": 4.15}, "one-shot HSE06": {"top": {"ionisation_energy": 7.97, "electron_affinity": 2.66}, "bottom": {"ionisation_energy": 7.97, "electron_affinity": 2.66}, "gap": 5.31}}}, "r²SCAN+rVV10_structure": {"about": "Coordinations are Hoppe's effective ones, with their weighted bond lengths. An anion's charge is Bader's, with its hydrogens'. A face's anions are those down to 1.2 Å under its outer layer of cations.", "space_group_within_0.05_A": "P-1", "its_cut_leaves_two_like_faces": true, "the_crystal": {"coordination": 6.7, "bond_A": 2.143, "bader_charge_e": 2.67, "anions": ["4 O on 3 cations at 2.10 Å, -1.31 e", "4 O on 4 cations at 2.21 Å, -1.36 e"]}, "layers_of_cations_from_the_top": {"coordination": [5.5, 6.7, 6.7, 6.7, 6.7, 6.7, 6.7, 6.7, 6.7, 5.5], "bond_A": [2.116, 2.14, 2.142, 2.143, 2.143, 2.143, 2.143, 2.142, 2.14, 2.116], "bader_charge_e": [2.63, 2.67, 2.67, 2.67, 2.67, 2.67, 2.67, 2.67, 2.67, 2.63]}, "spacings_between_them_A": [2.833, 2.844, 2.843, 2.842, 2.842, 2.842, 2.843, 2.845, 2.834], "their_changes_from_the_crystal's_percent": [-0.2, 0.2, 0.2, 0.1, 0.1, 0.1, 0.2, 0.2, -0.2], "each_face's_anions_and_any_foreign_ones_inside": {"top": ["2 O on 2 cations at 2.01 Å, -1.26 e", "4 O on 3 cations at 2.16 Å, -1.34 e", "2 O on 4 cations at 2.22 Å, -1.35 e"], "bottom": ["2 O on 2 cations at 2.01 Å, -1.26 e", "4 O on 3 cations at 2.16 Å, -1.34 e", "2 O on 4 cations at 2.22 Å, -1.35 e"]}, "cell_A": [[7.328, 0.0, 0.0], [-3.15, 6.743, 0.0], [0.0, 0.0, 41.8]], "fractional_positions": {"O": "0.5205 0.9639 0.8323; 0.1645 0.0651 0.8259; 0.7177 0.6880 0.8242; 0.1444 0.5629 0.8199; 0.3697 0.3895 0.7937; 0.7704 0.2587 0.7927; 0.3076 0.8818 0.7814; 0.9449 0.9833 0.7778; 0.8952 0.6273 0.7654; 0.5363 0.7245 0.7605; 0.0858 0.3634 0.7552; 0.4911 0.2148 0.7507; 0.7239 0.0496 0.7253; 0.1266 0.8951 0.7207; 0.6730 0.5402 0.7159; 0.3289 0.6430 0.7094; 0.2453 0.2780 0.6989; 0.9008 0.3845 0.6929; 0.4495 0.0353 0.6864; 0.8488 0.8755 0.6824; 0.0879 0.7070 0.6574; 0.4879 0.5460 0.6531; 0.0371 0.1994 0.6475; 0.6981 0.3071 0.6409; 0.6049 0.9357 0.6310; 0.2635 0.0418 0.6243; 0.8135 0.6967 0.6192; 0.2126 0.5330 0.6147; 0.4512 0.3651 0.5894; 0.8503 0.2012 0.5848; 0.3997 0.8560 0.5795; 0.0605 0.9635 0.5727; 0.9651 0.5912 0.5632; 0.6264 0.6991 0.5565; 0.1763 0.3548 0.5511; 0.5749 0.1899 0.5467; 0.8138 0.0220 0.5213; 0.2124 0.8570 0.5168; 0.7622 0.5127 0.5115; 0.4239 0.6208 0.5047; 0.3275 0.2482 0.4953; 0.9892 0.3562 0.4884; 0.5390 0.0120 0.4831; 0.9376 0.8469 0.4786; 0.1764 0.6791 0.4533; 0.5751 0.5142 0.4489; 0.1249 0.1699 0.4435; 0.7862 0.2777 0.4368; 0.6909 0.9055 0.4273; 0.3517 0.0131 0.4205; 0.9010 0.6676 0.4151; 0.3002 0.5041 0.4106; 0.5388 0.3362 0.3853; 0.9379 0.1728 0.3808; 0.4880 0.8274 0.3757; 0.1464 0.9336 0.3690; 0.0537 0.5624 0.3591; 0.7145 0.6701 0.3525; 0.2635 0.3232 0.3469; 0.6636 0.1625 0.3426; 0.9028 0.9941 0.3176; 0.3024 0.8348 0.3136; 0.8509 0.4853 0.3070; 0.5060 0.5916 0.3012; 0.4231 0.2270 0.2906; 0.0786 0.3296 0.2841; 0.6251 0.9745 0.2793; 0.0281 0.8205 0.2747; 0.2606 0.6552 0.2492; 0.6660 0.5071 0.2448; 0.2156 0.1457 0.2395; 0.8566 0.2429 0.2346; 0.8073 0.8871 0.2221; 0.4446 0.9886 0.2186; 0.9815 0.6116 0.2073; 0.3824 0.4809 0.2063; 0.6078 0.3075 0.1801; 0.0345 0.1826 0.1757; 0.5876 0.8056 0.1741; 0.2316 0.9065 0.1677", "Zr": "0.4581 0.7118 0.8095; 0.9936 0.7714 0.8082; 0.4599 0.1478 0.8036; 0.0524 0.2587 0.8019; 0.8090 0.3619 0.7428; 0.3766 0.4313 0.7401; 0.8412 0.8359 0.7360; 0.4017 0.9028 0.7332; 0.1717 0.0209 0.6735; 0.7361 0.0925 0.6720; 0.2021 0.4909 0.6681; 0.7656 0.5629 0.6664; 0.5356 0.6783 0.6058; 0.0978 0.7481 0.6039; 0.5655 0.1493 0.6001; 0.1284 0.2203 0.5981; 0.8977 0.3347 0.5377; 0.4609 0.4058 0.5359; 0.9279 0.8062 0.5321; 0.4908 0.8772 0.5302; 0.2607 0.9919 0.4697; 0.8236 0.0627 0.4679; 0.2904 0.4633 0.4641; 0.8536 0.5342 0.4623; 0.6230 0.6487 0.4018; 0.1858 0.7198 0.3999; 0.6534 0.1209 0.3961; 0.2158 0.1911 0.3942; 0.9858 0.3065 0.3336; 0.5495 0.3788 0.3319; 0.0159 0.7772 0.3280; 0.5802 0.8487 0.3265; 0.3503 0.9674 0.2668; 0.9106 0.0342 0.2640; 0.3749 0.4387 0.2598; 0.9425 0.5082 0.2572; 0.6997 0.6120 0.1981; 0.2924 0.7228 0.1964; 0.7586 0.0994 0.1917; 0.2943 0.1588 0.1904"}}, "run_times": ["a crystal's r²SCAN+rVV10 relaxation in VASP, with steps from PET-MAD (12 atoms): 274 s on 16 vCPUs (AMD EPYC).", "a search of the faces with the learned potential PET-MAD, 2 runs (120 atoms): 242 to 427 s each on 16 vCPUs (AMD EPYC).", "a film's r²SCAN+rVV10 relaxation in VASP, with steps from PET-MAD (120 atoms): 2,462 s on 32 vCPUs (AMD EPYC).", "relaxations with the learned potential PET-MAD (120 atoms): 58 s on 8 vCPUs (Intel Xeon).", "a film's single points in VASP, in r²SCAN+rVV10, r²SCAN, PBEsol and the LDA, with Bader's charges by critic2 (120 atoms): 3,411 s on 32 vCPUs (Intel Xeon).", "a film's one-shot HSE06 single point in VASP, after one in r²SCAN+rVV10 (120 atoms): 4,093 s on 32 vCPUs (AMD EPYC).", "a crystal's single points in VASP, in r²SCAN+rVV10, r²SCAN, PBEsol and the LDA, with Bader's charges by critic2 (12 atoms): 274 s on 8 vCPUs (AMD EPYC).", "a crystal's one-shot HSE06 single point in VASP, after one in r²SCAN+rVV10, 2 runs (12 atoms): 165 to 197 s each on 8 vCPUs (AMD EPYC, Intel Xeon).", "a crystal's single points in VASP, in r²SCAN+rVV10, r²SCAN, PBEsol and the LDA, with Bader's charges by critic2 (12 atoms): 179 s on 16 vCPUs (AMD EPYC)."]}